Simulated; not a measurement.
{"series": "Films of LiPdIn2 (space group Fm-3m) with diffuse faces", "what_changes": "the face and the current's direction", "about": "These values are gathered from the members' own records, and the series may have further members that aren't given here. A pair of members is compared in the methods that have both. The methods disagree on it if two put it in opposite orders, each by more than any stated margin, and it's otherwise too close to tell if one is within that margin. Signs are counted likewise. A percentage is null where the mean size is within the margin. Agreement between methods doesn't show that they're right.", "quantities": [{"quantity": "the resistivity at 10 nm and 295 K, in µΩ cm", "methods_and_checks": ["Plane-wave PAW DFT, on perfect crystals, each at its functional's own 0 K lattice. Each film or square line is a flawless single crystal at 295 K, with the bulk's bands, and with walls that are assumed to scatter every electron diffusely. Grain boundaries, liners, surface states and confinement are left out, so the narrowest widths only show that model's limit. It's solved in the relaxation-time approximation, in which each state takes the transport time of the nearest patch of the Fermi surface in the bulk's full Boltzmann solution for scattering by phonons. A mean is over 192 evenly spread orientations, as for long grains in series. This model passed its lab check on elemental metals' films. With diffuse faces the main method differed from 16 measured rises in resistivity of thin single-crystal films, of 6 elemental metals and nearly all from one laboratory, by 39% on average (12 too low), where our limit for passing is 50%, and gave about half of the one magnet's. It differed from 12 less certain values by a factor of 1.5 on average. An earlier study of this model missed a stricter limit on more films. Lines are unchecked. No compound has a firm check. The indices count a conventional cell whose a, b and c are 6.55, 6.55 and 6.55 Å."], "members": [{"member": "(001), with the current along [110]", "r²SCAN": 14.6, "PBEsol": 14.9, "RPBE": 15.7, "r²SCAN with spin–orbit coupling": 14.8}, {"member": "(001), with the current at right angles to [110]", "r²SCAN": 14.6, "PBEsol": 14.9, "RPBE": 15.7, "r²SCAN with spin–orbit coupling": 14.8}, {"member": "(110), with the current along [1-10]", "r²SCAN": 16.1, "PBEsol": 16.6, "RPBE": 16.4, "r²SCAN with spin–orbit coupling": 16.4}, {"member": "(110), with the current at right angles to [1-10]", "r²SCAN": 14.3, "PBEsol": 14.7, "RPBE": 15.3, "r²SCAN with spin–orbit coupling": 14.5}, {"member": "(111), with the current along [10-1]", "r²SCAN": 16.8, "PBEsol": 17.1, "RPBE": 16.9, "r²SCAN with spin–orbit coupling": 17.2}, {"member": "(111), with the current at right angles to [10-1]", "r²SCAN": 16.8, "PBEsol": 17.1, "RPBE": 16.9, "r²SCAN with spin–orbit coupling": 17.2}], "agreement": {"margin": 0.2, "all methods": {"on_each_member's_sign": {"agree": 6, "disagree": 0}, "on_each_pair's_order": {"agree": 11, "disagree": 0, "too_close_to_tell": 4}}, "PBEsol against r²SCAN": {"on_each_member's_sign": {"agree": 6, "disagree": 0}, "on_each_pair's_order": {"agree": 11, "disagree": 0, "too_close_to_tell": 4}, "mean_difference": 0.35, "mean_absolute_difference_as_percent_of_the_mean_size": 2.3, "mean_absolute_difference_in_changes_between_members_as_percent_of_their_mean_size": 6.3}, "RPBE against r²SCAN": {"on_each_member's_sign": {"agree": 6, "disagree": 0}, "on_each_pair's_order": {"agree": 13, "disagree": 0, "too_close_to_tell": 2}, "mean_difference": 0.617, "mean_absolute_difference_as_percent_of_the_mean_size": 4.0, "mean_absolute_difference_in_changes_between_members_as_percent_of_their_mean_size": 42.2}, "r²SCAN with spin–orbit coupling against r²SCAN": {"on_each_member's_sign": {"agree": 6, "disagree": 0}, "on_each_pair's_order": {"agree": 13, "disagree": 0, "too_close_to_tell": 2}, "mean_difference": 0.283, "mean_absolute_difference_as_percent_of_the_mean_size": 1.8, "mean_absolute_difference_in_changes_between_members_as_percent_of_their_mean_size": 8.3}}}]}